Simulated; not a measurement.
{"formula": "CsLiSO4", "space_group": "Pnma", "property": "the elastic constants, and the bulk, shear and Young's moduli", "method": {"name": "small strains, starting from the crystal as relaxed in optB88-vdW", "program": "VASP 6.6.1", "run_in": "optB88-vdW", "as_run": ["VASP strained the relaxed crystal, in optB88-vdW."], "in_general": "The cell is strained slightly along each independent direction, its atoms are relaxed, and the elastic constants are read from the stresses, in the ground state's own method and magnetic order. The moduli are Hill's means for a dense polycrystal at 0 K. They say how a perfect crystal gives at first, and nothing of when it yields or breaks. Our DFT code, VASP or ABINIT gives the forces and stresses, and our own scripts fit the constants to them. Outside our DFT code they also relax the atoms, and they correct VASP's stress for its cutoff."}, "notes": ["VASP strained the relaxed crystal, in optB88-vdW."], "caution": "Some of these results are doubtful; see the notes after them.", "structure": {"cell": {"a": 8.567, "b": 5.461, "c": 9.606}, "sites": [["Cs", "4c", 0.0025, 0.25, 0.2199], ["Li", "4c", 0.318, 0.25, 0.9183], ["S", "4c", 0.2126, 0.25, 0.5791], ["O", "4c", 0.0394, 0.25, 0.5736], ["O", "4c", 0.266, 0.25, 0.7267], ["O", "8d", 0.2245, 0.5273, 0.0074]], "relaxed_in": "optB88-vdW", "starting_structure": "a measured one from the Crystallography Open Database"}, "values": {"bulk_modulus_in_GPa": null, "shear_modulus_in_GPa": null, "Young's_modulus_in_GPa": null}, "notes_on_the_results": {"notes": ["Stiffness: a strain of about 1% moves atoms by up to 0.33 Å, too far for the stresses to be taken as linear in it, so there are no reliable elastic constants. The crystal is very soft along that motion, or unstable. Atoms of the site O2 move furthest, one of them roughly along b, under the strain ε₁ = +1%, ε₄ = +1.5% (x along a and y in the plane of a and b).", "A linear fit to the stresses all the same gives, in GPa, C₁₁ = 29.1, C₁₂ = 17.5, C₁₃ = 23.7, C₂₂ = 70.1, C₂₃ = 31.1, C₃₃ = 75.4, C₄₄ = 8.5, C₅₅ = 13.6, C₆₆ = 11.4 (atoms relaxed under strains of about 1%, x along a and y in the plane of a and b). Hill's mean of those gives a bulk modulus of 31.2 GPa and a shear modulus of 12.6 GPa. These numbers may be far off, and don't count as results."]}, "run_times": {"this_calculation": ["The learned potential PET-OMat, finite-difference Hessian to precondition DFT's relaxation, 6 runs (28 atoms): 12 to 14 s each on 4 vCPUs (AMD EPYC), summing to 77 s.", "VASP, optB88-vdW relaxation in a fixed cell for the elastic constants, 6 runs (28 atoms, 54 k-points): from 5.6 min (3 steps) to 50 min (15 steps) on 32 vCPUs, summing to 2.5 h.", "Together these used 82 vCPU-hours."]}}